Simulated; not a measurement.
{"formula": "SbNS2F6", "space_group": "C2/m", "property": "band gap", "method": {"name": "HSE06, without phonons or spin–orbit coupling, but for the values that name the coupling", "program": "dft", "known_error": ""}, "notes": ["The change that spin–orbit coupling makes to the gap is from HSE06 made self-consistent with it.", "Coordinates of k are in the reciprocal axes of the conventional cell."], "structure": {"cell": {"a": 9.552, "b": 6.408, "c": 5.233, "beta": 90.51}, "sites": [["Sb", "2a", 0, 0, 0], ["N", "2d", 0, 0.5, 0.5], ["S", "4i", 0.3604, 0, 0.3705], ["F", "4i", 0.1092, 0, 0.7], ["F", "8j", 0.1181, 0.2087, 0.142]], "relaxed_in": "r²SCAN+rVV10", "starting_structure": "a calculated one from the Materials Project"}, "values": {"band_gap_eV": 3.43, "gap_type": "indirect, but nearly direct", "valence_top_at": "zone-boundary point k = (1, 0, 0)", "conduction_bottom_at": "zone-boundary point k = (0.5, 0.5, −0.5)", "least_direct_gap_eV": 3.45, "least_direct_gap_at": "zone-boundary point k = (1, 0, 0)", "band_gap_with_spin_orbit_eV": 3.42, "least_direct_gap_with_spin_orbit_eV": 3.44}, "ground_state": {"method": "r²SCAN+rVV10", "program": "dft", "energy_above_hull_meV_per_atom": 68, "band_gap_eV": 2.72, "band_gap_with_spin_orbit_eV": 2.71, "magnetic_order": "none"}, "run_times": {"this_property": ["HSE06 single point with band energies (10 atoms, 75 k-points, bands at 6 k-points): 14 s on 16 vCPUs (Intel Xeon).", "HSE06 single point (10 atoms, 36 k-points): 12 s on 16 vCPUs (AMD EPYC).", "HSE06+SOC single point (10 atoms, 36 k-points): 46 s on 16 vCPUs (Intel Xeon).", "Together these used 19 vCPU-minutes."]}}